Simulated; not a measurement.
{"formula": "Ba3ZrS5", "space_group": "I4/mcm", "property": "surface energy and band edges", "of": {"face": "(1 1 0)", "termination": "half a plane of Ba2S2, with BaS2 at 1.10 Å beneath it as cut"}, "method": {"name": "r²SCAN+rVV10 on a slab, with HSE06 for the band edges that are marked so", "program": "dft", "known_error": "In our tests on ten faces, ionisation energies were on average 0.4 eV off in HSE06 and 0.8 in r²SCAN, and up to 1.1 and 1.7 too low (MgO), and seven faces' affinities 0.3 and 0.4 eV off on average, and up to 0.9 and 1.2; the surface energy is untested."}, "notes": ["The cut leaves half of one plane on each side, and a face that ends in a whole plane can have very different values.", "The cut breaks 20.9 Ba–S (3.06 to 3.62 Å) bonds per nm², for the two new faces together.", "The slab is bare and stoichiometric. A learned potential (PET-OMat) chose its cut and starting positions, from which r²SCAN+rVV10 relaxed it, with its middle held. A reconstruction may have been missed.", "The remaining notes are on the crystal's structure and ground state.", "The gap in r²SCAN+rVV10 is typically 20 to 30% too narrow, by our tests."], "values": {"surface_energy_J_per_m2": 0.73, "ionisation_energy_eV": 4.59, "electron_affinity_eV": 2.79, "ionisation_energy_hse06_eV": 4.91, "electron_affinity_hse06_eV": 2.57, "gap_at_face_eV": 1.81, "tensile_surface_stress_averaged_over_directions_N_per_m": -0.1, "outer_atoms_move_out_from_slab_middle_A": {"S": 0.01, "Ba": -0.34}}, "structure": {"cell": {"a": 8.423, "c": 14.475}, "sites": [["Ba", "4a", 0, 0, 0.25], ["Ba", "8h", 0.1601, 0.6601, 0], ["Zr", "4b", 0, 0.5, 0.25], ["S", "4c", 0, 0, 0], ["S", "16l", 0.1567, 0.6567, 0.3514]], "relaxed_in": "r²SCAN+rVV10", "starting_structure": "a calculated one from the Alexandria database", "slab": {"atoms": 54, "thickness_A": 17.9, "surface_cell": {"a": 9.37, "b": 9.37, "gamma": 101.1}}}, "ground_state": {"method": "r²SCAN+rVV10", "program": "dft", "energy_above_hull_meV_per_atom": 63, "magnetic_order": "none"}, "notes_on_the_results": {"notes": ["Another cut of this face gives 0.75 J/m², as the mean of its two sides."]}, "run_times": {"this_property": ["The learned potential PET-OMat, first guess at the structure, which DFT may not use (18 atoms): 14 s on 4 vCPUs (AMD EPYC).", "The learned potential PET-OMat, screening and relaxations of candidate slabs, 3 runs (at most 128 atoms): from 2.4 min (1 face) to 6.8 min (12 faces) on 16 vCPUs, summing to 12 min.", "r²SCAN+rVV10 relaxation in a fixed cell, 10 runs (cell with vacuum): from 17 s (36 atoms, 4 k-points, 5 steps) to 1.9 min (54 atoms, 4 k-points, 6 steps) on 16 vCPUs, summing to 8.6 min.", "r²SCAN+rVV10 single point, 15 runs: from 10 s (36 atoms, 24 k-points) to 75 s (108 atoms, 6 k-points, cell with vacuum) on 16 vCPUs, summing to 8.2 min.", "r²SCAN+rVV10 single point, 3 runs: from 42 s (18 atoms, 36 k-points) to 98 s (36 atoms, 4 k-points, cell with vacuum) on 4 vCPUs (Intel Xeon), summing to 3.0 min.", "r²SCAN+rVV10 single point with band energies, 5 runs (cell with vacuum): from 38 s (54 atoms, 9 k-points, bands at 10 k-points) to 3.7 min (108 atoms, 6 k-points, bands at 14 k-points) on 16 vCPUs, summing to 10 min.", "r²SCAN+rVV10 single point with band energies (18 atoms, 16 k-points, bands at 1 k-point): 26 s on 4 vCPUs (Intel Xeon).", "HSE06 single point with band energies (18 atoms, 16 k-points, bands at 2 k-points): 21 s on 16 vCPUs (Intel Xeon).", "HSE06 single point, 3 runs (4 k-points, cell with vacuum): from 31 s (36 atoms) to 1.9 min (54 atoms) on 16 vCPUs, summing to 4.0 min.", "Together these used 12 vCPU-hours.", "These runs were for 5 cuts of its faces together."]}}